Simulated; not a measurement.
{"formula": "C30H48O2", "space_group": "P-1", "property": "Bader charges", "method": {"name": "r²SCAN+rVV10, with Bader's analysis of the density", "program": "our DFT code", "known_error": "In our tests on over 100 crystals, our DFT code's and VASP's mean charges of an element differed by 0.01 e in the median, and by about 0.3 e at most, in perchlorates, where our DFT code's match a calculation with all the electrons."}, "notes": ["Sites are numbered by element in the order of the structure's list, and are given only where an element's atoms differ by 0.05 e or more.", "A Bader charge is not an oxidation state: in a salt it's usually smaller, and in an alloy it also counts how the atoms share the space.", "Our own script averages the atoms' charges, and gives any maximum of the density on a bond between two like atoms of a non-metal or metalloid to those atoms.", "The remaining notes are on the crystal's structure and ground state.", "In a crystal of molecules, the gap in r²SCAN+rVV10 was typically 35 to 45% narrower than by G₀W₀ in our tests."], "structure": {"cell": {"a": 7.247, "b": 9.117, "c": 10.245, "alpha": 69.09, "beta": 77.16, "gamma": 89.85}, "sites": [["C", "2i", 0.0459, 0.2567, 0.0333], ["C", "2i", 0.0435, 0.1986, 0.5143], ["C", "2i", 0.0659, 0.9498, 0.0321], ["C", "2i", 0.0801, 0.6712, 0.5466], ["C", "2i", 0.0738, 0.7954, 0.0306], ["C", "2i", 0.1775, 0.1602, 0.0976], ["C", "2i", 0.1784, 0.2455, 0.5896], ["C", "2i", 0.1882, 0.0092, 0.0968], ["C", "2i", 0.2166, 0.718, 0.6211], ["C", "2i", 0.3012, 0.1153, 0.6519], ["C", "2i", 0.3342, 0.5854, 0.6874], ["C", "2i", 0.4103, 0.5018, 0.1744], ["C", "2i", 0.4418, 0.9652, 0.2155], ["C", "2i", 0.4377, 0.1657, 0.7246], ["C", "2i", 0.4699, 0.6312, 0.7633], ["H", "2i", 0.0108, 0.4339, 0.3771], ["H", "2i", 0.0467, 0.9073, 0.41], ["H", "2i", 0.0401, 0.3749, 0.0352], ["H", "2i", 0.0963, 0.28, 0.6762], ["H", "2i", 0.1247, 0.1644, 0.427], ["H", "2i", 0.1363, 0.7576, 0.7047], ["H", "2i", 0.1599, 0.6363, 0.4594], ["H", "2i", 0.174, 0.7203, 0.0804], ["H", "2i", 0.2099, 0.011, 0.7291], ["H", "2i", 0.2698, 0.2056, 0.1465], ["H", "2i", 0.2391, 0.4827, 0.7639], ["H", "2i", 0.2699, 0.3507, 0.5139], ["H", "2i", 0.3116, 0.8203, 0.5441], ["H", "2i", 0.3115, 0.4672, 0.1218], ["H", "2i", 0.3271, 0.5388, 0.2585], ["H", "2i", 0.3581, 0.2008, 0.8112], ["H", "2i", 0.3618, 0.0026, 0.301], ["H", "2i", 0.3817, 0.079, 0.5657], ["H", "2i", 0.3882, 0.6676, 0.8488], ["H", "2i", 0.4154, 0.5462, 0.6036], ["H", "2i", 0.4372, 0.2649, 0.3133], ["H", "2i", 0.4695, 0.7312, 0.3528], ["H", "2i", 0.4703, 0.9321, 0.868], ["H", "2i", 0.4998, 0.6054, 0.0948], ["O", "2i", 0.3111, 0.9084, 0.1544]], "relaxed_in": "r²SCAN+rVV10", "starting_structure": "a measured one from the Crystallography Open Database"}, "values": {"mean_charges_e": {"C": 0.07, "H": 0.0, "O": -1.16}, "charges_of_unlike_sites_e": {"C1": -0.04, "C2": 0.03, "C3": 0.0, "C4": 0.03, "C5": -0.04, "C6": -0.03, "C7": 0.03, "C8": 0.53, "C9": 0.03, "C10": 0.03, "C11": 0.03, "C12": -0.01, "C13": 0.46, "C14": 0.03, "C15": 0.03, "H1": -0.01, "H2": -0.01, "H3": 0.03, "H4": 0.0, "H5": -0.02, "H6": 0.0, "H7": -0.02, "H8": 0.07, "H9": 0.01, "H10": 0.05, "H11": -0.01, "H12": -0.02, "H13": -0.02, "H14": -0.01, "H15": 0.0, "H16": 0.02, "H17": 0.01, "H18": -0.02, "H19": -0.01, "H20": -0.02, "H21": -0.02, "H22": 0.0, "H23": 0.04, "H24": 0.01}, "mean_basin_volumes_Å3": {"C": 8.8, "H": 6.7, "O": 13.8}}, "ground_state": {"method": "r²SCAN+rVV10", "program": "our DFT code", "energy_above_hull_meV_per_atom": 81, "magnetic_order": "none"}, "notes_on_the_results": {"notes": ["The remaining notes are on the crystal's structure and ground state.", "Its volume ends 9% smaller than in the measured structure from which it began. The calculation leaves out thermal and zero-point expansion."]}, "run_times": {"this_property": ["Our DFT code, r²SCAN+rVV10 single point with Bader charges (80 atoms, 80 k-points): 45 s on 16 vCPUs (AMD EPYC)."]}}